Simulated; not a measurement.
{"formula": "RuN2", "space_group": "Pnnm", "property": "plasma frequency and Fermi velocity", "method": {"name": "r²SCAN", "program": "The DFT code and BoltzTraP2 26.3.1", "known_error": "In our tests on 28 metals, its plasma frequencies missed the measured ones by 13% in the median and were mostly too high, most of all in the magnets Fe and FeSn, at 1.7 and 2.6 times the measured."}, "notes": ["BoltzTraP2 interpolated the bands from 594 irreducible k-points. The sums over the Fermi surface are at 300 K, without spin–orbit coupling. The plasma frequency is Drude's, unscreened. All electrons are taken to have one mean free path λ, which isn't calculated. Correlations that make electrons heavier are left out."], "structure": {"cell": {"a": 4.065, "b": 4.889, "c": 2.71}, "sites": [["Ru", "2a", 0, 0, 0], ["N", "4g", 0.1218, 0.409, 0]], "relaxed_in": "r²SCAN", "starting_structure": "a calculated one from the Open Quantum Materials Database"}, "values": {"plasma_frequency_eV": 3.97, "rms_fermi_velocity_1e5_m_per_s": 3.96, "resistivity_times_mean_free_path_1e-16_ohm_m2": 13.9, "lowest_plasma_frequency_eV": 3.33, "highest_plasma_frequency_eV": 4.66, "resistivity_times_mean_free_path_along_best_axis_1e-16_ohm_m2": 12.2, "resistivity_times_mean_free_path_along_worst_axis_1e-16_ohm_m2": 18.5}, "ground_state": {"method": "r²SCAN", "program": "dft", "energy_above_hull_meV_per_atom": 270, "magnetic_order": "none"}, "notes_on_the_results": {"notes": ["The plasma frequency is 4.66 eV along a, 3.79 along b and 3.33 along c, with a root mean square of 3.97.", "The resistivity times λ is 12.2 × 10⁻¹⁶ Ω m² along b, 12.5 along a and 18.5 along c, with a harmonic mean of 13.9."]}, "run_times": {"this_property": ["r²SCAN single point with band energies, 3 runs (6 atoms, 792 k-points): from 6 s (bands at 236 k-points) to 12 s (bands at 320 k-points) on 4 vCPUs (AMD EPYC), summing to 27 s.", "BoltzTraP2, band interpolation and Boltzmann transport, 2 runs (6 atoms, 6 bands): 6 s (236 irreducible k-points) and 9 s (594 irreducible k-points) on 4 vCPUs (AMD EPYC).", "Together these used 2.8 vCPU-minutes."]}}